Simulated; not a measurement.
{"formula": "CeHf3O8", "space_group": "P1", "property": "surface energy and band edges", "of": {"face": "(1 1 -1)", "terminations": ["half a plane of O, with 3 O at 0.51 Å beneath it as cut", "half a plane of O, with O at 0.80 Å and O at 0.95 Å beneath it as cut"]}, "method": {"name": "r²SCAN on a slab", "program": "dft"}, "notes": ["The cut leaves half of one plane on each side, and a face that ends in a whole plane can have very different values.", "The cut breaks 10.6 Hf–O (2.02 to 2.24 Å) and 5.3 Ce–O (2.28 to 2.39 Å) bonds per nm², for the two new faces together.", "The slab's two sides differ, so its energy and stress are their means, and any pair of numbers is in the order of the terminations.", "The slab is bare and stoichiometric. A learned potential (PET-OMat) chose its cut.", "The values leave out spin–orbit coupling.", "The remaining notes are on the crystal's structure and ground state.", "The gap in r²SCAN is typically 20 to 30% too narrow, by our tests.", "With spin–orbit coupling a gap in r²SCAN is usually too narrow, so it needn't be nearer the real one than the gap without."], "caution": "Some of these results are doubtful; see the notes after them.", "structure": {"cell": {"a": 5.154, "b": 5.175, "c": 5.311, "alpha": 91.42, "beta": 90.39, "gamma": 91.58}, "sites": [["Ce", "1a", 0, 0, 0], ["Hf", "1a", 0.0246, 0.5139, 0.4563], ["Hf", "1a", 0.4815, 0.5132, 0.9538], ["Hf", "1a", 0.4838, 0.0194, 0.513], ["O", "1a", 0.2192, 0.2694, 0.705], ["O", "1a", 0.244, 0.7559, 0.74], ["O", "1a", 0.2951, 0.7592, 0.2535], ["O", "1a", 0.2996, 0.2706, 0.2233], ["O", "1a", 0.6626, 0.1782, 0.8456], ["O", "1a", 0.7218, 0.6904, 0.6495], ["O", "1a", 0.8116, 0.6293, 0.1434], ["O", "1a", 0.8166, 0.1615, 0.365]], "relaxed_in": "r²SCAN", "starting_structure": "an ordered model of a disordered alloy, made by putting other elements into a structure from the Materials Project or the Crystallography Open Database and relaxing it with the learned potential PET-OMat", "slab": {"atoms": 144, "thickness_A": 18.1, "surface_cell": {"a": 7.38, "b": 12.75, "gamma": 89.3}}}, "values": {"mean_surface_energy_J_per_m2": null, "ionisation_energy_eV": null, "electron_affinity_eV": null}, "ground_state": {"method": "r²SCAN", "program": "dft", "energy_above_hull_meV_per_atom": 56, "magnetic_order": "none"}, "notes_on_the_results": {"notes": ["As cut, the slab has an electric field inside, from a polar cut or from charge that passes between its sides, and it wasn't relaxed. Another termination of this face needn't have one. Such a field tilts a slab's levels, and makes its energy depend on its thickness. So its figures are unreliable, and none is given as a value."], "on_the_method": {"known_error": "None applies, since it gives no value."}}, "run_times": {"this_property": ["The learned potential PET-OMat, first guess at the structure, which DFT may not use (12 atoms): 11 s on 4 vCPUs (AMD EPYC).", "The learned potential PET-OMat, screening and relaxations of candidate slabs, 6 runs (at most 128 atoms): from 94 s (1 face) to 5.2 min (12 faces) on 16 vCPUs, summing to 15 min.", "r²SCAN single point, 18 runs: from 18 s (24 atoms, 48 k-points) to 75 min (72 atoms, 64 k-points, cell with vacuum) on 16 vCPUs, summing to 6.7 h.", "r²SCAN single point, 6 runs (12 atoms): from 28 s to 36 s (both of those: 80 k-points) on 4 vCPUs, summing to 3.2 min.", "r²SCAN single point (144 atoms, 40 k-points, cell with vacuum): 2.8 h on 32 vCPUs (AMD EPYC).", "r²SCAN single point (12 atoms, 1,408 k-points): 17 s on one H100 GPU.", "r²SCAN single point with band energies, 2 runs (12 atoms, bands at 1 k-point): 28 s (48 k-points) and 35 s (72 k-points) on 4 vCPUs (AMD EPYC).", "HSE06 single point with band energies (12 atoms, 72 k-points, bands at 3 k-points): 1.7 min on 16 vCPUs (AMD EPYC).", "Together these used 201 vCPU-hours and 17 s of an H100.", "These runs were for 7 cuts of its faces together."]}}